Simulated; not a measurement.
{"formula": "MoSeS", "space_group": "R3m", "property": "orbital make-up of the electronic states", "method": {"name": "r²SCAN+rVV10, with Löwdin's projections of the states", "program": "our DFT code", "known_error": "In our tests on 61 crystals, our DFT code and VASP agreed within 0.05 eV on a centre and 1 point on a share nine times in ten, but another choice of orbitals often changes a share by 10 to 60% of itself, and typically moves a centre by 0.1 eV, or by 0.3 for an early metal's d and 0.7 for a metal's p."}, "notes": ["Our DFT code projects the states on free atoms' orbitals, made orthogonal by Löwdin's method, and our own script averages over energy, so counts and shares are approximate.", "A shell's centre is the mean energy of the middle 80% of its filled states, over all its element's atoms, and its marks are the means around their 10% and 90% points. Its count includes its share of the bonds, so a formally empty shell has one too.", "Energies are from the valence-band top, and states are counted down to −17 eV. A shell may have gaps between its marks, so its centre is a mean and needn't be a level. Weight in a distant band can pull a mark far out, and the centre too.", "The shares of the highest filled and the lowest empty state are means over any states that are degenerate with them. Those within 0.3 eV can differ, since a flatter band nearby can outweigh that state.", "The rest of the states lies in shells that aren't named, such as most elements' outer s, or in no orbital, as between the atoms. Most metals' empty p shells aren't projected on, so their neighbours' counts and shares take in part of that weight.", "These states are calculated without spin–orbit coupling, which would split Se 4p."], "caution": "The crystal's structure or ground state is in some doubt; see the notes after the results.", "values": {"filled_shells": {"Mo 4d": {"electrons_per_atom": 5.2, "centre_eV": -3.4, "lower_mark_eV": null, "upper_mark_eV": -1.1}, "Se 4p": {"electrons_per_atom": 4.2, "centre_eV": -3.74, "lower_mark_eV": -6.1, "upper_mark_eV": -1.7}, "S 3p": {"electrons_per_atom": 4.3, "centre_eV": -3.91, "lower_mark_eV": -6.0, "upper_mark_eV": -1.6}}, "shares_within_0.3_eV_of_the_valence_band_top_percent": {"Mo 4d": 58, "S 3p": 25, "Se 4p": 11, "the rest": 6}, "shares_within_0.3_eV_of_the_conduction_band_bottom_percent": {"Mo 4d": 66, "Se 4p": 17, "S 3p": 10, "the rest": 7}, "shares_of_the_highest_filled_state_percent": {"Mo 4d": 60, "S 3p": 23, "Se 4p": 10, "the rest": 7}, "shares_of_the_lowest_empty_state_percent": {"Mo 4d": 57, "Se 4p": 23, "S 3p": 13, "the rest": 7}}, "structure": {"cell": {"a": 3.24, "c": 19.014}, "sites": [["Mo", "3a", 0, 0, 0], ["Se", "3a", 0, 0, 0.4223], ["S", "3a", 0, 0, 0.2534]], "relaxed_in": "r²SCAN+rVV10", "starting_structure": "a calculated one from the Open Quantum Materials Database"}, "ground_state": {"method": "r²SCAN+rVV10", "program": "our DFT code", "energy_above_hull_meV_per_atom": 7, "magnetic_order": "none"}, "notes_on_the_results": {"notes": ["Part of Mo 4d lies far down, among the s bands, which pull its lower mark down to −8.3 eV, so that isn't given as a value.", "The remaining notes are on the crystal's structure and ground state.", "At its size, the gap in r²SCAN+rVV10 is typically 20 to 40% too narrow, by our tests, and can be under half the real one."]}, "run_times": {"this_property": ["Our DFT code, r²SCAN+rVV10 single point with density of states (3 atoms, 11×11×11 k-mesh, 20×20×20 k-mesh for the density of states): 12 s on 16 vCPUs (AMD EPYC)."]}}